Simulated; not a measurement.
{"formula": "In2HfO5", "space_group": "Pnma", "property": "elastic stiffness", "method": {"name": "r²SCAN, from the stresses under strains of about 1% with the atoms relaxed, at 0 K", "program": "dft", "known_error": "In our tests of r²SCAN on semiconductors and insulators without moments, the bulk modulus was typically 6% from the measured one (167 crystals), and the shear modulus 4%, mostly too high (57)."}, "notes": ["The constants are the independent ones, in Voigt's notation, with x along a and y in the plane of a and b.", "The first three moduli are a polycrystal's, as Hill's means of Reuss's and Voigt's bounds, and they give the sound speeds and the Debye temperature. The hydrostatic bulk modulus is a single crystal's, in the limit of zero pressure. The minimum conductivity is Cahill's estimate of what vibrations alone would carry in the same solid fully disordered, at high temperature, and isn't the crystal's.", "An elastically stable crystal can still have unstable vibrations.", "The values leave out spin–orbit coupling.", "The remaining notes are on the crystal's structure and ground state.", "The gap of an oxide of Zn, Cd, In or tetravalent Sn in r²SCAN is often half the real one."], "structure": {"cell": {"a": 7.367, "b": 3.629, "c": 15.323}, "sites": [["In", "4c", 0.0967, 0.25, 0.0859], ["In", "4c", 0.1698, 0.25, 0.7408], ["Hf", "4c", 0.1123, 0.25, 0.4231], ["O", "4c", 0.2643, 0.25, 0.3173], ["O", "4c", 0.3576, 0.25, 0.5012], ["O", "4c", 0.3711, 0.25, 0.15], ["O", "4c", 0.408, 0.25, 0.9668], ["O", "4c", 0.4316, 0.25, 0.6787]], "relaxed_in": "r²SCAN", "starting_structure": "a calculated one from the Alexandria database"}, "values": {"bulk_modulus_GPa": 161, "shear_modulus_GPa": 63.5, "young_modulus_GPa": 168, "poisson_ratio": 0.33, "elastically_stable": true, "elastic_constants_GPa": {"C11": 227, "C12": 140, "C13": 96.2, "C22": 244, "C23": 121, "C33": 266, "C44": 48.9, "C55": 66.0, "C66": 85.6}, "density_g_per_cm3": 7.91, "hydrostatic_bulk_modulus_GPa": 160, "bulk_modulus_bounds_GPa": [160, 161], "shear_modulus_bounds_GPa": [61.5, 65.5], "universal_anisotropy_index": 0.32, "bulk_over_shear_modulus": 2.53, "young_moduli_along_x_y_z_GPa": [143, 141, 202], "linear_compressibilities_along_x_y_z_per_TPa": [2.52, 1.6, 2.12], "longitudinal_sound_speed_km_per_s": 5.57, "transverse_sound_speed_km_per_s": 2.83, "mean_sound_speed_km_per_s": 3.17, "debye_temperature_K": 404, "minimum_lattice_thermal_conductivity_W_per_m_K": 1.1}, "ground_state": {"method": "r²SCAN", "program": "dft", "energy_above_hull_meV_per_atom": 109, "magnetic_order": "none"}, "run_times": {"this_property": ["r²SCAN relaxation in a fixed cell for the elastic constants, 6 runs (32 atoms, 60 k-points): from 1.9 min (5 steps) to 2.6 min (6 steps) on 4 vCPUs (AMD EPYC), summing to 13 min.", "r²SCAN relaxation in a fixed cell for the elastic constants (32 atoms, 60 k-points, 3 steps): 20 s on 16 vCPUs (AMD EPYC).", "Together these used 59 vCPU-minutes."]}}